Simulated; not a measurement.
{"formula": "PtAl", "space_group": "P2_13", "property": "optical response and colour of a metal", "method": {"name": "r²SCAN", "program": "dft", "known_error": "In our tests on 21 metals, its reflectance near 633 nm missed the measured one by 4 percentage points in the median, but by 19 to 28 in copper, TiN and AuAl₂, and in an earlier test by 38 in VN."}, "notes": ["The spectrum is that of independent particles, without local fields or spin–orbit coupling. The free electrons' damping isn't calculated, but taken as 0.1 eV. The transitions between bands are smeared by 0.1 eV, and their lifetimes, which would smooth peaks and dips, are left out.", "A reflectance is a flat surface's at normal incidence, and the colour is that of its mirror reflection in daylight. They and ε are means over polarisations. The film is free-standing and has that mean ε, and the sunlight is AM1.5G. The sphere is far smaller than the wavelength, and a value for a range is a mean over photon energy.", "The lowest plasmon is taken as the first energy at which ε₁ rises through zero with an ε₂ under 2, or under 5 if that zero is sharp. The strongest peak of energy loss can lie far higher. Over 8 eV ε₁ often grazes zero, so the plasmon can be many eV wide, and another zero could have counted. Its energy hasn't been tested against measurement."], "caution": "The crystal's structure or ground state is in some doubt; see the notes after the results.", "values": {"unscreened_plasma_energy_of_free_electrons_eV": 2.91, "lowest_plasmon_eV": 21.34, "interband_onset_eV": null, "reflectance_percent": {"450 nm": 50, "550 nm": 48, "633 nm": 50, "650 nm": 51}, "permittivity_at_633_nm": {"ε1": 2.5, "ε2": 18}, "interband_ε2": {"0.5 eV": 6.8, "0.75 eV": 6.6, "1 eV": 17, "1.25 eV": 52, "1.5 eV": 47, "2 eV": 18, "3 eV": 15, "5 eV": 7.1}, "colour_CIELAB": {"L*": 75, "a*": 2, "b*": -1, "C*": 2}, "sunlight_absorbed_by_an_opaque_piece_percent": 45, "daylight_through_a_10_nm_film_percent": 25, "absorption_of_a_small_sphere_in_water_um2_per_um3": {"400 to 700 nm": 13, "700 to 1350 nm": 2.9}, "mean_interband_ε2_from_800_to_2500_nm": 26}, "structure": {"cell": {"a": 4.879}, "sites": [["Pt", "4a", 0.0951, 0.0951, 0.0951], ["Al", "4a", 0.4059, 0.4059, 0.4059]], "relaxed_in": "r²SCAN", "starting_structure": "a calculated one from the Materials Project"}, "ground_state": {"method": "r²SCAN", "program": "dft", "energy_above_hull_meV_per_atom": 0, "magnetic_order": "none"}, "notes_on_the_results": {"notes": ["The mean ε₁ first rises through zero at 0.49 eV, but with an ε₂ of 14 that is too damped to count as a plasmon. The lowest zero that is sharp, or has little loss, is the plasmon at 21.34 eV.", "Up to 8 eV, the mean ε₂ of the transitions between bands has a local peak of 51 at 1.4 eV. It is already over 1 at 0.3 eV, the lowest energy that is looked at, so no onset is given. A clear window, in which it stays under 1 just above the plasmon, is looked for only where the plasmon lies under 5 eV.", "The absorption of a small sphere of it in water has no strong, clear peak between 0.5 and 5 eV, but rises to 61 μm² per μm³ by 5 eV. The sphere's plasmon needs ε₁ near −3.5 and a small ε₂.", "The remaining notes are on the crystal's structure and ground state.", "Learned potentials relaxed some other structures of this formula and put them higher, and DFT didn't calculate them, so one may still be lower.", "Spin–orbit coupling takes the ground state's density of states at the Fermi level from 0.14 to 0.17 per eV per atom."]}, "run_times": {"this_property": ["r²SCAN single point with independent-particle optics (8 atoms, 500 k-points, 57 empty bands): 2.4 min on 4 vCPUs (AMD EPYC)."]}}